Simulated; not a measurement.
{"formula": "MgCdSe2", "space_group": "R3m", "property": "point defect", "of": {"defect": "Al on Mg's site"}, "method": {"name": "HSE06 supercell at one k-point, with the atoms held where r²SCAN+rVV10 left them after a search in PBEsol, and corrected for its size", "program": "VASP 6.6.1, with our DFT code for the band gap and the permittivities, and pydefect 0.10.1 for the correction"}, "notes": ["Charges from +1 to −1 were calculated, in a supercell of 48 atoms whose images lie 11.3 Å apart. There, at one mean-value k-point, away from Γ, VASP relaxed eleven defect structures with PBEsol, and then, with r²SCAN+rVV10, the best at each charge that the defect held. A relaxation stops, often at its first step in the second functional, once it is predicted to gain under 4 meV more in the first or 8 meV in the second, and that gain is counted. One that runs out of steps may have up to 50 meV left. The size correction (after Kumagai and Oba) uses a static permittivity of 7.9 to 8.1 by axis.", "Only the nearest neighbours are listed, so longer bonds may be left out.", "A shallow level's depth isn't the hybrid's own, since the model takes its mass and permittivity from the study in r²SCAN.", "The remaining notes are on the crystal's structure and ground state.", "The gap in r²SCAN+rVV10 is typically 20 to 30% too narrow, by our tests."], "caution": "Some of these results are doubtful; see the notes after them.", "structure": {"cell": {"a": 4.256, "c": 20.802}, "sites": [["Mg", "3a", 0, 0, 0], ["Cd", "3a", 0, 0, 0.4979], ["Se", "3a", 0, 0, 0.3709], ["Se", "3a", 0, 0, 0.8768]], "relaxed_in": "r²SCAN+rVV10", "starting_structure": "a calculated one from the Alexandria database"}, "values": {"host_band_gap_eV": 2.31, "stable_charges": [1, 0], "transition_levels": [{"charges": "+1/0", "above_valence_band_eV": 2.27, "below_conduction_band_eV": 0.04, "kind": "shallow donor"}]}, "ground_state": {"method": "r²SCAN+rVV10", "program": "our DFT code", "energy_above_hull_meV_per_atom": 15, "magnetic_order": "none"}, "notes_on_the_results": {"notes": ["VASP then ran HSE06 on two of the defect's structures and on the perfect cell, with the atoms held. Those are the states that were stable in r²SCAN or might become so, and the hybrid hasn't tested any other charge. The valence-band top is the perfect cell's highest level, moved by r²SCAN's step from its k-point to the true top, and the gap of 2.3 eV is HSE06's by our DFT code.", "As the Fermi level rises through the gap, the defect's charge goes from +1 to 0. (+1/0) is shallow: no deeper state of its electron was found, and a hydrogen-like model with a calculated band mass of 0.16 free-electron masses binds it by roughly 0.035 eV. No negative state was found to be stable in the gap.", "Counting from the valence-band top, the study from r²SCAN+rVV10's energies, in the same gap, has (+1/0) shallow, about 0.035 eV from the conduction-band bottom by a hydrogen-like model.", "At a charge of +1, it has 4 Se at 2.41 to 2.44 Å, where Mg had 4 Se at 2.57 Å.", "In HSE06 some of the charge is in a band at a charge of 0, so that state is left out.", "At a charge of −1 the extra electrons spread widely from each of the search's usual starting structures that settled in PBEsol, whose conduction band lies too low. So four distorted starting structures were relaxed again at a k-point where that band lies 0.63 eV higher. The lowest structure that kept those electrons localised was relaxed in r²SCAN+rVV10 at the usual k-point, and kept them there too.", "These further numbers aren't settled. A state at a charge of 0 isn't counted, since some of the charge is in a band. If it is counted, then by HSE06's own states, at +1 and 0, (+1/0) lies 0.49 eV inside the conduction band. The energy of so spread an electron depends on the cell. At its one k-point, the perfect crystal's lowest empty level lies 0.89 eV above the conduction-band bottom, and the electron gains up to 0.10 eV by exchange with itself.", "Another form of this crystal is 1 meV per atom lower, so this one may be unstable to a distortion that this supercell can't hold."], "on_the_method": {"known_error": "Twenty donors' levels were 0.13 eV from measured ones on average, but the eight deeper than 0.1 eV were 0.3 off and the worst 1.2."}}, "run_times": {"this_property": ["Our DFT code, r²SCAN single point, 2 runs (4 atoms): 6 s (108 k-points) and 9 s (392 k-points) on 4 vCPUs (AMD EPYC).", "Our DFT code, r²SCAN single point with band energies, 3 runs (4 atoms): from 6 s (108 k-points, bands at 3 k-points) to 9 s (108 k-points, bands at 68 k-points) on 4 vCPUs, summing to 21 s.", "Our DFT code, HSE06 single point (4 atoms, 108 k-points): 11 s on 16 vCPUs (Intel Xeon).", "Our DFT code, r²SCAN DFPT Γ-point phonons, permittivity and Born charges with their ground state (4 atoms, 196 k-points, further k-points of its own for the field's response): 69 s on 4 vCPUs (Intel Xeon).", "pydefect, finite-size charge corrections, 12 runs: 1 to 3 s each on 4 vCPUs, summing to 24 s.", "Its runs, timed or not, include those on the perfect crystal, and the semilocal search for the defect's structures."]}}